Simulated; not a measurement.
{"material": "amorphous Ta₀.₉Sc₀.₁O₂.₄ on GaN", "family": "amorphous insulators on GaN and silicon carbide", "design": {"channel": "GaN", "host": "Ta", "guest": "Sc", "share": 0.1, "nitrogen": 0}, "what": "one periodic stack of amorphous Ta₀.₉Sc₀.₁O₂.₄ and GaN(0001), with two interfaces", "formula": "Ga120Sc3Ta27H18N120O81", "method": "Quenched from the melt with the learned potential PET-MAD, and partly relaxed in r²SCAN with the channel's inner planes held. The barriers use this stack's line-up, HSE06 edges for the channel, and dielectric-dependent PBE0 edges for the vibrating glass. The channel is two mirrored halves, whose backs are capped with hydrogen and face each other across a gap.", "check_against_measurements": {"summary": "Barriers for holes were compared with 18 photoemission values from three groups, mostly of simple oxides on GaN. A change of insulator within one group's values was 0.63 eV off, against 1.03 eV for predicting no change, but among the metal oxides alone it was hardly better than predicting no change. Barriers for electrons failed the same check (1.6 eV off, no better than no change), and oxynitrides, the interface's own dipole and the other properties are unchecked.", "properties": {"barrier for holes": {"bar": "missed, with an error in a change of 0.63 eV, where 0.5 was allowed and predicting no change gives 1.03", "least_change_taken_as_resolved": "0.65 eV"}}, "failed": {"barrier for electrons": "an error in a change of 1.63 eV, against a bar of 0.50 and 1.60 for predicting no change"}}, "known_limit": "Against 12 measured cases on GaN and SiC, ten of this method's conduction edges were within about 0.8 eV, as often high as low. MgO's was about 3 eV too low, and that of an oxide of Al and Ti 1.5 eV too high. So a change in the barrier for electrons between insulators was no better than predicting none.", "caveats": ["By our own rule, a cell is partly crystallised if its cations' strongest Bragg peak is over half a perfect crystal's. Glassy ones have 0.15 to 0.4 of it, and some lie between.", "The hybrid's gaps of these glasses can miss those of real films by about 2 eV either way. Silica's is 9.9 eV against a measured 8.9 (Afanas'ev and Stesmans, 2000), and MgO's barriers on GaN are 2.3 eV for holes and 0.1 for electrons, against a measured 1.2 and 2.8 (Supardan and colleagues, 2019)."], "against_photoemission": "This very pair wasn't compared. In the check's Ta₂O₅ on GaN, the insulator's conduction edge over the channel's valence edge is 0.78 eV above one group's measured value, and the barrier for holes is 0.44 eV above one group's measured value. This design may miss by another amount.", "quench_ps": 13.8, "partly_crystallised": false, "strongest_bragg_peak_of_the_cations": 0.243, "barriers_ev": {"electrons": 1.067, "holes": 1.352}, "r2scan_gap_at_one_k_point_ev": 2.287, "largest_force_left_ev_angstrom": 0.083, "structure_from_learned_potential": {"lattice_angstrom": [[9.567, 5.524, 0.0], [-9.567, 5.524, 0.0], [0.0, 0.0, 45.111]], "sites_fractional": [["Ga", 0.9939, 0.4962, 0.622], ["Ga", 0.1657, 0.8373, 0.6222], ["Ga", 0.9985, 0.0017, 0.6224], ["Ga", 0.1592, 0.3322, 0.6223], ["Ga", 0.3314, 0.6721, 0.6236], ["Ga", 0.3303, 0.1711, 0.6223], ["Ga", 0.5011, 0.501, 0.622], ["Ga", 0.6627, 0.8339, 0.622], ["Ga", 0.4977, 0.003, 0.6221], ["Ga", 0.6603, 0.3301, 0.6209], ["Ga", 0.8294, 0.6687, 0.6236], ["Ga", 0.8291, 0.1638, 0.6177], ["N", 0.1615, 0.6664, 0.6088], ["N", 0.3309, 0.004, 0.6079], ["N", 0.163, 0.168, 0.6073], ["N", 0.3309, 0.5025, 0.6103], ["N", 0.4978, 0.8357, 0.608], ["N", 0.4957, 0.3343, 0.6071], ["N", 0.6658, 0.6692, 0.6074], ["N", 0.8308, 0.9955, 0.6073], ["N", 0.6622, 0.1652, 0.6061], ["N", 0.8283, 0.5013, 0.6091], ["N", 0.9971, 0.8328, 0.6086], ["N", 0.997, 0.334, 0.606], ["Ga", 0.1661, 0.6666, 0.565], ["Ga", 0.3331, 0.0009, 0.5647], ["Ga", 0.1662, 0.1668, 0.5645], ["Ga", 0.3331, 0.5004, 0.5655], ["Ga", 0.4999, 0.8338, 0.5647], ["Ga", 0.499, 0.3333, 0.5643], ["Ga", 0.6671, 0.6672, 0.5646], ["Ga", 0.8332, 0.9984, 0.5641], ["Ga", 0.6654, 0.1662, 0.5637], ["Ga", 0.8327, 0.5006, 0.5651], ["Ga", 0.9995, 0.8331, 0.565], ["Ga", 0.0004, 0.3339, 0.5637], ["N", 0.0, 0.5, 0.5502], ["N", 0.1667, 0.8333, 0.5502], ["N", 0.0, 0.0, 0.5502], ["N", 0.1667, 0.3333, 0.5502], ["N", 0.3333, 0.6667, 0.5502], ["N", 0.3333, 0.1667, 0.5502], ["N", 0.5, 0.5, 0.5502], ["N", 0.6667, 0.8333, 0.5502], ["N", 0.5, 0.0, 0.5502], ["N", 0.6667, 0.3333, 0.5502], ["N", 0.8333, 0.6667, 0.5502], ["N", 0.8333, 0.1667, 0.5502], ["Ga", 0.0, 0.5, 0.5068], ["Ga", 0.1667, 0.8333, 0.5068], ["Ga", 0.0, 0.0, 0.5068], ["Ga", 0.1667, 0.3333, 0.5068], ["Ga", 0.3333, 0.6667, 0.5068], ["Ga", 0.3333, 0.1667, 0.5068], ["Ga", 0.5, 0.5, 0.5068], ["Ga", 0.6667, 0.8333, 0.5068], ["Ga", 0.5, 0.0, 0.5068], ["Ga", 0.6667, 0.3333, 0.5068], ["Ga", 0.8333, 0.6667, 0.5068], ["Ga", 0.8333, 0.1667, 0.5068], ["N", 0.1667, 0.6667, 0.4926], ["N", 0.3333, 1.0, 0.4926], ["N", 0.1667, 0.1667, 0.4926], ["N", 0.3333, 0.5, 0.4926], ["N", 0.5, 0.8333, 0.4926], ["N", 0.5, 0.3333, 0.4926], ["N", 0.6667, 0.6667, 0.4926], ["N", 0.8333, 1.0, 0.4926], ["N", 0.6667, 0.1667, 0.4926], ["N", 0.8333, 0.5, 0.4926], ["N", 0.0, 0.8333, 0.4926], ["N", 1.0, 0.3333, 0.4926], ["Ga", 0.1667, 0.6667, 0.4492], ["Ga", 0.3333, 1.0, 0.4492], ["Ga", 0.1667, 0.1667, 0.4492], ["Ga", 0.3333, 0.5, 0.4492], ["Ga", 0.5, 0.8333, 0.4492], ["Ga", 0.5, 0.3333, 0.4492], ["Ga", 0.6667, 0.6667, 0.4492], ["Ga", 0.8333, 1.0, 0.4492], ["Ga", 0.6667, 0.1667, 0.4492], ["Ga", 0.8333, 0.5, 0.4492], ["Ga", 0.0, 0.8333, 0.4492], ["Ga", 1.0, 0.3333, 0.4492], ["N", 0.0, 0.5, 0.4351], ["N", 0.1667, 0.8333, 0.4351], ["N", 0.0, 0.0, 0.4351], ["N", 0.1667, 0.3333, 0.4351], ["N", 0.3333, 0.6667, 0.4351], ["N", 0.3333, 0.1667, 0.4351], ["N", 0.5, 0.5, 0.4351], ["N", 0.6667, 0.8333, 0.4351], ["N", 0.5, 0.0, 0.4351], ["N", 0.6667, 0.3333, 0.4351], ["N", 0.8333, 0.6667, 0.4351], ["N", 0.8333, 0.1667, 0.4351], ["Ga", 0.0, 0.5, 0.3917], ["Ga", 0.1667, 0.8333, 0.3917], ["Ga", 0.0, 0.0, 0.3917], ["Ga", 0.1667, 0.3333, 0.3917], ["Ga", 0.3333, 0.6667, 0.3917], ["Ga", 0.3333, 0.1667, 0.3917], ["Ga", 0.5, 0.5, 0.3917], ["Ga", 0.6667, 0.8333, 0.3917], ["Ga", 0.5, 0.0, 0.3917], ["Ga", 0.6667, 0.3333, 0.3917], ["Ga", 0.8333, 0.6667, 0.3917], ["Ga", 0.8333, 0.1667, 0.3917], ["N", 0.1667, 0.6667, 0.3775], ["N", 0.3333, 1.0, 0.3775], ["N", 0.1667, 0.1667, 0.3775], ["N", 0.3333, 0.5, 0.3775], ["N", 0.5, 0.8333, 0.3775], ["N", 0.5, 0.3333, 0.3775], ["N", 0.6667, 0.6667, 0.3775], ["N", 0.8333, 1.0, 0.3775], ["N", 0.6667, 0.1667, 0.3775], ["N", 0.8333, 0.5, 0.3775], ["N", 0.0, 0.8333, 0.3775], ["N", 1.0, 0.3333, 0.3775], ["H", 0.3333, 1.0, 0.3549], ["H", 0.1667, 0.1667, 0.3549], ["H", 0.3333, 0.5, 0.3549], ["H", 0.5, 0.8333, 0.3549], ["H", 0.6667, 0.6667, 0.3549], ["H", 0.6667, 0.1667, 0.3549], ["H", 0.8333, 0.5, 0.3549], ["H", 0.0, 0.8333, 0.3549], ["H", 1.0, 0.3333, 0.3549], ["Ga", 0.0001, 0.5053, 0.9986], ["Ga", 0.165, 0.8349, 0.9986], ["Ga", 0.9996, 0.0027, 0.9982], ["Ga", 0.1743, 0.3403, 0.9985], ["Ga", 0.3337, 0.6687, 0.0011], ["Ga", 0.3295, 0.1641, 0.9977], ["Ga", 0.5025, 0.5011, 0.0046], ["Ga", 0.6684, 0.8362, 0.0023], ["Ga", 0.4985, 0.0013, 0.0021], ["Ga", 0.663, 0.332, 0.0023], ["Ga", 0.8319, 0.6673, 0.0006], ["Ga", 0.8313, 0.1668, 0.9999], ["N", 0.1665, 0.6697, 0.014], ["N", 0.3289, 0.0007, 0.0137], ["N", 0.1656, 0.1685, 0.0125], ["N", 0.3351, 0.504, 0.0154], ["N", 0.5005, 0.8344, 0.0146], ["N", 0.4933, 0.3263, 0.0154], ["N", 0.6691, 0.6694, 0.0158], ["N", 0.837, 0.0046, 0.0144], ["N", 0.6677, 0.1671, 0.0161], ["N", 0.8324, 0.5013, 0.014], ["N", 0.9986, 0.8361, 0.0137], ["N", 0.003, 0.3374, 0.0114], ["Ga", 0.1664, 0.6674, 0.0572], ["Ga", 0.3321, 0.0004, 0.0571], ["Ga", 0.1667, 0.1667, 0.0565], ["Ga", 0.3328, 0.5003, 0.0581], ["Ga", 0.5, 0.8333, 0.0579], ["Ga", 0.4984, 0.3307, 0.0581], ["Ga", 0.6679, 0.6674, 0.0585], ["Ga", 0.8349, 0.0013, 0.0575], ["Ga", 0.6672, 0.1666, 0.0582], ["Ga", 0.8337, 0.5005, 0.0574], ["Ga", 0.0002, 0.8343, 0.057], ["Ga", 0.0007, 0.3341, 0.0563], ["N", 0.0, 0.5, 0.0718], ["N", 0.1667, 0.8333, 0.0718], ["N", 0.0, 0.0, 0.0718], ["N", 0.1667, 0.3333, 0.0718], ["N", 0.3333, 0.6667, 0.0718], ["N", 0.3333, 0.1667, 0.0718], ["N", 0.5, 0.5, 0.0718], ["N", 0.6667, 0.8333, 0.0718], ["N", 0.5, 0.0, 0.0718], ["N", 0.6667, 0.3333, 0.0718], ["N", 0.8333, 0.6667, 0.0718], ["N", 0.8333, 0.1667, 0.0718], ["Ga", 0.0, 0.5, 0.1151], ["Ga", 0.1667, 0.8333, 0.1151], ["Ga", 0.0, 0.0, 0.1151], ["Ga", 0.1667, 0.3333, 0.1151], ["Ga", 0.3333, 0.6667, 0.1151], ["Ga", 0.3333, 0.1667, 0.1151], ["Ga", 0.5, 0.5, 0.1151], ["Ga", 0.6667, 0.8333, 0.1151], ["Ga", 0.5, 0.0, 0.1151], ["Ga", 0.6667, 0.3333, 0.1151], ["Ga", 0.8333, 0.6667, 0.1151], ["Ga", 0.8333, 0.1667, 0.1151], ["N", 0.1667, 0.6667, 0.1293], ["N", 0.3333, 1.0, 0.1293], ["N", 0.1667, 0.1667, 0.1293], ["N", 0.3333, 0.5, 0.1293], ["N", 0.5, 0.8333, 0.1293], ["N", 0.5, 0.3333, 0.1293], ["N", 0.6667, 0.6667, 0.1293], ["N", 0.8333, 1.0, 0.1293], ["N", 0.6667, 0.1667, 0.1293], ["N", 0.8333, 0.5, 0.1293], ["N", 0.0, 0.8333, 0.1293], ["N", 1.0, 0.3333, 0.1293], ["Ga", 0.1667, 0.6667, 0.1727], ["Ga", 0.3333, 1.0, 0.1727], ["Ga", 0.1667, 0.1667, 0.1727], ["Ga", 0.3333, 0.5, 0.1727], ["Ga", 0.5, 0.8333, 0.1727], ["Ga", 0.5, 0.3333, 0.1727], ["Ga", 0.6667, 0.6667, 0.1727], ["Ga", 0.8333, 1.0, 0.1727], ["Ga", 0.6667, 0.1667, 0.1727], ["Ga", 0.8333, 0.5, 0.1727], ["Ga", 0.0, 0.8333, 0.1727], ["Ga", 1.0, 0.3333, 0.1727], ["N", 0.0, 0.5, 0.1869], ["N", 0.1667, 0.8333, 0.1869], ["N", 0.0, 0.0, 0.1869], ["N", 0.1667, 0.3333, 0.1869], ["N", 0.3333, 0.6667, 0.1869], ["N", 0.3333, 0.1667, 0.1869], ["N", 0.5, 0.5, 0.1869], ["N", 0.6667, 0.8333, 0.1869], ["N", 0.5, 0.0, 0.1869], ["N", 0.6667, 0.3333, 0.1869], ["N", 0.8333, 0.6667, 0.1869], ["N", 0.8333, 0.1667, 0.1869], ["Ga", 0.0, 0.5, 0.2303], ["Ga", 0.1667, 0.8333, 0.2303], ["Ga", 0.0, 0.0, 0.2303], ["Ga", 0.1667, 0.3333, 0.2303], ["Ga", 0.3333, 0.6667, 0.2303], ["Ga", 0.3333, 0.1667, 0.2303], ["Ga", 0.5, 0.5, 0.2303], ["Ga", 0.6667, 0.8333, 0.2303], ["Ga", 0.5, 0.0, 0.2303], ["Ga", 0.6667, 0.3333, 0.2303], ["Ga", 0.8333, 0.6667, 0.2303], ["Ga", 0.8333, 0.1667, 0.2303], ["N", 0.1667, 0.6667, 0.2445], ["N", 0.3333, 1.0, 0.2445], ["N", 0.1667, 0.1667, 0.2445], ["N", 0.3333, 0.5, 0.2445], ["N", 0.5, 0.8333, 0.2445], ["N", 0.5, 0.3333, 0.2445], ["N", 0.6667, 0.6667, 0.2445], ["N", 0.8333, 1.0, 0.2445], ["N", 0.6667, 0.1667, 0.2445], ["N", 0.8333, 0.5, 0.2445], ["N", 0.0, 0.8333, 0.2445], ["N", 1.0, 0.3333, 0.2445], ["H", 0.3333, 1.0, 0.2671], ["H", 0.1667, 0.1667, 0.2671], ["H", 0.3333, 0.5, 0.2671], ["H", 0.5, 0.8333, 0.2671], ["H", 0.6667, 0.6667, 0.2671], ["H", 0.6667, 0.1667, 0.2671], ["H", 0.8333, 0.5, 0.2671], ["H", 0.0, 0.8333, 0.2671], ["H", 1.0, 0.3333, 0.2671], ["O", 0.8917, 0.8272, 0.7759], ["Ta", 0.5271, 0.856, 0.8133], ["O", 0.8182, 0.1447, 0.6579], ["O", 0.6559, 0.3084, 0.9624], ["O", 0.0048, 0.8449, 0.915], ["O", 0.0617, 0.7358, 0.832], ["O", 0.4185, 0.7164, 0.7866], ["O", 0.5514, 0.5233, 0.6614], ["O", 0.3286, 0.6675, 0.9603], ["O", 0.6519, 0.4806, 0.7556], ["O", 0.9369, 0.4766, 0.8114], ["Ta", 0.1622, 0.0435, 0.9208], ["O", 0.4361, 0.5482, 0.9167], ["Ta", 0.426, 0.6446, 0.747], ["O", 0.4386, 0.7548, 0.8954], ["O", 0.2002, 0.2234, 0.841], ["Ta", 0.2999, 0.621, 0.921], ["O", 0.4032, 0.1713, 0.8246], ["O", 0.5285, 0.4805, 0.9656], ["O", 0.3103, 0.1942, 0.6627], ["O", 0.3036, 0.1674, 0.9541], ["O", 0.2621, 0.306, 0.7228], ["Ta", 0.1097, 0.5988, 0.7382], ["O", 0.1148, 0.7366, 0.7114], ["O", 0.6448, 0.8093, 0.6636], ["O", 0.9072, 0.0767, 0.7527], ["O", 0.1446, 0.4625, 0.829], ["Ta", 0.4549, 0.3724, 0.7423], ["O", 0.5126, 0.5753, 0.7163], ["O", 0.5537, 0.0436, 0.9061], ["Sc", 0.0054, 0.845, 0.6919], ["O", 0.2615, 0.2619, 0.9033], ["O", 0.5964, 0.8166, 0.7409], ["O", 0.7981, 0.6162, 0.8101], ["O", 0.9443, 0.1179, 0.818], ["O", 0.5131, 0.0086, 0.7947], ["O", 0.0184, 0.0049, 0.6635], ["O", 0.7695, 0.0118, 0.875], ["O", 0.8697, 0.5703, 0.9048], ["O", 0.9676, 0.4487, 0.6617], ["Ta", 0.9575, 0.3021, 0.8173], ["O", 0.4203, 0.9949, 0.7135], ["O", 0.1675, 0.6844, 0.7781], ["O", 0.4731, 0.9996, 0.6629], ["O", 0.7449, 0.2187, 0.7056], ["Sc", 0.7046, 0.1511, 0.8752], ["O", 0.1608, 0.2433, 0.7789], ["O", 0.8305, 0.6948, 0.6658], ["O", 0.7969, 0.1478, 0.9593], ["O", 0.383, 0.2321, 0.7708], ["Ta", 0.2071, 0.3498, 0.8727], ["Ta", 0.3093, 0.8369, 0.6888], ["O", 0.8966, 0.8714, 0.8453], ["Ta", 0.0784, 0.2869, 0.7466], ["Ta", 0.7883, 0.4883, 0.7815], ["O", 0.0001, 0.2642, 0.8638], ["Ta", 0.1642, 0.1679, 0.6875], ["O", 0.9294, 0.5625, 0.753], ["O", 0.1146, 0.3002, 0.6624], ["O", 0.1289, 0.9792, 0.8036], ["O", 0.7053, 0.8362, 0.9627], ["Ta", 0.5669, 0.1645, 0.8195], ["O", 0.7131, 0.7702, 0.9043], ["O", 0.016, 0.417, 0.7202], ["Ta", 0.3905, 0.3741, 0.9389], ["O", 0.4355, 0.5022, 0.7686], ["O", 0.0074, 0.1941, 0.7081], ["O", 0.1305, 0.0211, 0.7128], ["O", 0.5109, 0.2804, 0.7139], ["O", 0.8114, 0.8029, 0.7168], ["O", 0.1749, 0.8571, 0.6637], ["O", 0.3746, 0.5016, 0.8615], ["O", 0.1663, 0.4526, 0.9028], ["O", 0.5394, 0.3584, 0.9151], ["Ta", 0.5548, 0.6573, 0.878], ["O", 0.1923, 0.7147, 0.9093], ["O", 0.6214, 0.2817, 0.6596], ["O", 0.691, 0.8963, 0.7934], ["O", 0.7694, 0.2076, 0.8304], ["O", 0.0365, 0.0628, 0.893], ["Ta", 0.6508, 0.16, 0.942], ["O", 0.3184, 0.7631, 0.8373], ["Ta", 0.6595, 0.6781, 0.6853], ["Ta", 0.8315, 0.8274, 0.9376], ["O", 0.6367, 0.2948, 0.8583], ["O", 0.6678, 0.2988, 0.7902], ["O", 0.4975, 0.0159, 0.9622], ["O", 0.7559, 0.2942, 0.9078], ["O", 0.3308, 0.7153, 0.6633], ["Ta", 0.6907, 0.4236, 0.8905], ["O", 0.9631, 0.3094, 0.7758], ["O", 0.845, 0.6853, 0.9582], ["O", 0.5303, 0.0079, 0.8492], ["O", 0.2126, 0.4957, 0.7523], ["O", 0.3155, 0.7092, 0.7225], ["Ta", 0.9337, 0.0565, 0.8585], ["O", 0.0081, 0.5486, 0.9585], ["O", 0.9952, 0.9993, 0.9553], ["O", 0.5795, 0.768, 0.8453], ["O", 0.6411, 0.55, 0.8704], ["Sc", 0.3865, 0.906, 0.8831], ["Ta", 0.2465, 0.1684, 0.8039], ["Ta", 0.928, 0.2888, 0.6833], ["O", 0.2398, 0.3722, 0.9596], ["Ta", 0.1507, 0.6365, 0.8177], ["O", 0.1444, 0.8412, 0.9581], ["Ta", 0.788, 0.8925, 0.7548], ["Ta", 0.0281, 0.6844, 0.9313], ["O", 0.2753, 0.0031, 0.8994], ["Ta", 0.5648, 0.1667, 0.6925], ["Ta", 0.9526, 0.8053, 0.8143]]}, "structure_after_r2scan": {"lattice_angstrom": [[9.567, 5.524, 0.0], [-9.567, 5.524, 0.0], [0.0, 0.0, 45.111]], "sites_fractional": [["Ga", 0.9958, 0.494, 0.6219], ["Ga", 0.1682, 0.8355, 0.622], ["Ga", 0.0006, 0.9998, 0.6225], ["Ga", 0.1609, 0.3298, 0.6223], ["Ga", 0.3332, 0.6698, 0.6231], ["Ga", 0.3321, 0.1694, 0.6219], ["Ga", 0.5031, 0.4994, 0.6218], ["Ga", 0.6644, 0.832, 0.622], ["Ga", 0.4994, 0.0013, 0.6217], ["Ga", 0.6618, 0.3279, 0.6211], ["Ga", 0.8315, 0.6669, 0.623], ["Ga", 0.8306, 0.162, 0.618], ["N", 0.1632, 0.6645, 0.6087], ["N", 0.3327, 0.0025, 0.6077], ["N", 0.1644, 0.1662, 0.6072], ["N", 0.3326, 0.5003, 0.6101], ["N", 0.4997, 0.834, 0.6079], ["N", 0.4981, 0.3328, 0.6071], ["N", 0.6677, 0.668, 0.6073], ["N", 0.8327, 0.9937, 0.6073], ["N", 0.6644, 0.1637, 0.6061], ["N", 0.83, 0.4991, 0.6091], ["N", 0.9995, 0.8316, 0.6085], ["N", 0.9986, 0.3317, 0.6061], ["Ga", 0.1662, 0.6664, 0.565], ["Ga", 0.3334, 0.0008, 0.5646], ["Ga", 0.1663, 0.1666, 0.5645], ["Ga", 0.3332, 0.5001, 0.5655], ["Ga", 0.5003, 0.8337, 0.5647], ["Ga", 0.4994, 0.3331, 0.5643], ["Ga", 0.6673, 0.6672, 0.5645], ["Ga", 0.8334, 0.9982, 0.5642], ["Ga", 0.6657, 0.1661, 0.5637], ["Ga", 0.8329, 0.5002, 0.5651], ["Ga", 0.9999, 0.8331, 0.565], ["Ga", 0.0006, 0.3336, 0.5637], ["N", 0.0, 0.5, 0.5502], ["N", 0.1667, 0.8333, 0.5502], ["N", 0.0, 0.0, 0.5502], ["N", 0.1667, 0.3333, 0.5502], ["N", 0.3333, 0.6667, 0.5502], ["N", 0.3333, 0.1667, 0.5502], ["N", 0.5, 0.5, 0.5502], ["N", 0.6667, 0.8333, 0.5502], ["N", 0.5, 0.0, 0.5502], ["N", 0.6667, 0.3333, 0.5502], ["N", 0.8333, 0.6667, 0.5502], ["N", 0.8333, 0.1667, 0.5502], ["Ga", 0.0, 0.5, 0.5068], ["Ga", 0.1667, 0.8333, 0.5068], ["Ga", 0.0, 0.0, 0.5068], ["Ga", 0.1667, 0.3333, 0.5068], ["Ga", 0.3333, 0.6667, 0.5068], ["Ga", 0.3333, 0.1667, 0.5068], ["Ga", 0.5, 0.5, 0.5068], ["Ga", 0.6667, 0.8333, 0.5068], ["Ga", 0.5, 0.0, 0.5068], ["Ga", 0.6667, 0.3333, 0.5068], ["Ga", 0.8333, 0.6667, 0.5068], ["Ga", 0.8333, 0.1667, 0.5068], ["N", 0.1667, 0.6667, 0.4926], ["N", 0.3333, 1.0, 0.4926], ["N", 0.1667, 0.1667, 0.4926], ["N", 0.3333, 0.5, 0.4926], ["N", 0.5, 0.8333, 0.4926], ["N", 0.5, 0.3333, 0.4926], ["N", 0.6667, 0.6667, 0.4926], ["N", 0.8333, 1.0, 0.4926], ["N", 0.6667, 0.1667, 0.4926], ["N", 0.8333, 0.5, 0.4926], ["N", 0.0, 0.8333, 0.4926], ["N", 1.0, 0.3333, 0.4926], ["Ga", 0.1667, 0.6667, 0.4492], ["Ga", 0.3333, 1.0, 0.4492], ["Ga", 0.1667, 0.1667, 0.4492], ["Ga", 0.3333, 0.5, 0.4492], ["Ga", 0.5, 0.8333, 0.4492], ["Ga", 0.5, 0.3333, 0.4492], ["Ga", 0.6667, 0.6667, 0.4492], ["Ga", 0.8333, 1.0, 0.4492], ["Ga", 0.6667, 0.1667, 0.4492], ["Ga", 0.8333, 0.5, 0.4492], ["Ga", 0.0, 0.8333, 0.4492], ["Ga", 1.0, 0.3333, 0.4492], ["N", 0.0, 0.5, 0.4351], ["N", 0.1667, 0.8333, 0.4351], ["N", 0.0, 0.0, 0.4351], ["N", 0.1667, 0.3333, 0.4351], ["N", 0.3333, 0.6667, 0.4351], ["N", 0.3333, 0.1667, 0.4351], ["N", 0.5, 0.5, 0.4351], ["N", 0.6667, 0.8333, 0.4351], ["N", 0.5, 0.0, 0.4351], ["N", 0.6667, 0.3333, 0.4351], ["N", 0.8333, 0.6667, 0.4351], ["N", 0.8333, 0.1667, 0.4351], ["Ga", 0.0, 0.5, 0.3917], ["Ga", 0.1667, 0.8333, 0.3917], ["Ga", 0.0, 0.0, 0.3917], ["Ga", 0.1667, 0.3333, 0.3917], ["Ga", 0.3333, 0.6667, 0.3917], ["Ga", 0.3333, 0.1667, 0.3917], ["Ga", 0.5, 0.5, 0.3917], ["Ga", 0.6667, 0.8333, 0.3917], ["Ga", 0.5, 0.0, 0.3917], ["Ga", 0.6667, 0.3333, 0.3917], ["Ga", 0.8333, 0.6667, 0.3917], ["Ga", 0.8333, 0.1667, 0.3917], ["N", 0.1667, 0.6667, 0.3775], ["N", 0.3333, 1.0, 0.3775], ["N", 0.1667, 0.1667, 0.3775], ["N", 0.3333, 0.5, 0.3775], ["N", 0.5, 0.8333, 0.3775], ["N", 0.5, 0.3333, 0.3775], ["N", 0.6667, 0.6667, 0.3775], ["N", 0.8333, 1.0, 0.3775], ["N", 0.6667, 0.1667, 0.3775], ["N", 0.8333, 0.5, 0.3775], ["N", 0.0, 0.8333, 0.3775], ["N", 1.0, 0.3333, 0.3775], ["H", 0.3333, 1.0, 0.3549], ["H", 0.1667, 0.1667, 0.3549], ["H", 0.3333, 0.5, 0.3549], ["H", 0.5, 0.8333, 0.3549], ["H", 0.6667, 0.6667, 0.3549], ["H", 0.6667, 0.1667, 0.3549], ["H", 0.8333, 0.5, 0.3549], ["H", 0.0, 0.8333, 0.3549], ["H", 1.0, 0.3333, 0.3549], ["Ga", 0.0017, 0.506, 0.9989], ["Ga", 0.1675, 0.8371, 0.9972], ["Ga", 0.0009, 0.0024, 0.998], ["Ga", 0.1771, 0.3394, 0.9986], ["Ga", 0.3348, 0.6682, 0.0009], ["Ga", 0.3318, 0.1634, 0.9986], ["Ga", 0.5048, 0.5013, 0.0047], ["Ga", 0.67, 0.8359, 0.0021], ["Ga", 0.5007, 0.0003, 0.0018], ["Ga", 0.6639, 0.3307, 0.002], ["Ga", 0.833, 0.6667, 0.0002], ["Ga", 0.8336, 0.1668, 0.0], ["N", 0.1686, 0.6719, 0.0136], ["N", 0.3314, 0.9997, 0.0136], ["N", 0.1668, 0.1673, 0.0128], ["N", 0.3373, 0.5041, 0.0154], ["N", 0.5019, 0.8332, 0.0146], ["N", 0.4953, 0.3262, 0.0157], ["N", 0.6716, 0.67, 0.0158], ["N", 0.8386, 0.0041, 0.0144], ["N", 0.6695, 0.1664, 0.016], ["N", 0.8329, 0.5005, 0.0138], ["N", 0.0009, 0.8357, 0.0132], ["N", 0.0056, 0.3381, 0.0114], ["Ga", 0.1669, 0.6682, 0.057], ["Ga", 0.3323, 0.9999, 0.0571], ["Ga", 0.1666, 0.1665, 0.0567], ["Ga", 0.3331, 0.5005, 0.0581], ["Ga", 0.5002, 0.8332, 0.0578], ["Ga", 0.4988, 0.3308, 0.0582], ["Ga", 0.6683, 0.6676, 0.0585], ["Ga", 0.835, 0.0011, 0.0575], ["Ga", 0.6672, 0.1665, 0.0582], ["Ga", 0.8334, 0.5003, 0.0574], ["Ga", 0.0006, 0.8342, 0.0567], ["Ga", 0.001, 0.3342, 0.0564], ["N", 0.0, 0.5, 0.0718], ["N", 0.1667, 0.8333, 0.0718], ["N", 0.0, 0.0, 0.0718], ["N", 0.1667, 0.3333, 0.0718], ["N", 0.3333, 0.6667, 0.0718], ["N", 0.3333, 0.1667, 0.0718], ["N", 0.5, 0.5, 0.0718], ["N", 0.6667, 0.8333, 0.0718], ["N", 0.5, 0.0, 0.0718], ["N", 0.6667, 0.3333, 0.0718], ["N", 0.8333, 0.6667, 0.0718], ["N", 0.8333, 0.1667, 0.0718], ["Ga", 0.0, 0.5, 0.1151], ["Ga", 0.1667, 0.8333, 0.1151], ["Ga", 0.0, 0.0, 0.1151], ["Ga", 0.1667, 0.3333, 0.1151], ["Ga", 0.3333, 0.6667, 0.1151], ["Ga", 0.3333, 0.1667, 0.1151], ["Ga", 0.5, 0.5, 0.1151], ["Ga", 0.6667, 0.8333, 0.1151], ["Ga", 0.5, 0.0, 0.1151], ["Ga", 0.6667, 0.3333, 0.1151], ["Ga", 0.8333, 0.6667, 0.1151], ["Ga", 0.8333, 0.1667, 0.1151], ["N", 0.1667, 0.6667, 0.1293], ["N", 0.3333, 1.0, 0.1293], ["N", 0.1667, 0.1667, 0.1293], ["N", 0.3333, 0.5, 0.1293], ["N", 0.5, 0.8333, 0.1293], ["N", 0.5, 0.3333, 0.1293], ["N", 0.6667, 0.6667, 0.1293], ["N", 0.8333, 1.0, 0.1293], ["N", 0.6667, 0.1667, 0.1293], ["N", 0.8333, 0.5, 0.1293], ["N", 0.0, 0.8333, 0.1293], ["N", 1.0, 0.3333, 0.1293], ["Ga", 0.1667, 0.6667, 0.1727], ["Ga", 0.3333, 1.0, 0.1727], ["Ga", 0.1667, 0.1667, 0.1727], ["Ga", 0.3333, 0.5, 0.1727], ["Ga", 0.5, 0.8333, 0.1727], ["Ga", 0.5, 0.3333, 0.1727], ["Ga", 0.6667, 0.6667, 0.1727], ["Ga", 0.8333, 1.0, 0.1727], ["Ga", 0.6667, 0.1667, 0.1727], ["Ga", 0.8333, 0.5, 0.1727], ["Ga", 0.0, 0.8333, 0.1727], ["Ga", 1.0, 0.3333, 0.1727], ["N", 0.0, 0.5, 0.1869], ["N", 0.1667, 0.8333, 0.1869], ["N", 0.0, 0.0, 0.1869], ["N", 0.1667, 0.3333, 0.1869], ["N", 0.3333, 0.6667, 0.1869], ["N", 0.3333, 0.1667, 0.1869], ["N", 0.5, 0.5, 0.1869], ["N", 0.6667, 0.8333, 0.1869], ["N", 0.5, 0.0, 0.1869], ["N", 0.6667, 0.3333, 0.1869], ["N", 0.8333, 0.6667, 0.1869], ["N", 0.8333, 0.1667, 0.1869], ["Ga", 0.0, 0.5, 0.2303], ["Ga", 0.1667, 0.8333, 0.2303], ["Ga", 0.0, 0.0, 0.2303], ["Ga", 0.1667, 0.3333, 0.2303], ["Ga", 0.3333, 0.6667, 0.2303], ["Ga", 0.3333, 0.1667, 0.2303], ["Ga", 0.5, 0.5, 0.2303], ["Ga", 0.6667, 0.8333, 0.2303], ["Ga", 0.5, 0.0, 0.2303], ["Ga", 0.6667, 0.3333, 0.2303], ["Ga", 0.8333, 0.6667, 0.2303], ["Ga", 0.8333, 0.1667, 0.2303], ["N", 0.1667, 0.6667, 0.2445], ["N", 0.3333, 1.0, 0.2445], ["N", 0.1667, 0.1667, 0.2445], ["N", 0.3333, 0.5, 0.2445], ["N", 0.5, 0.8333, 0.2445], ["N", 0.5, 0.3333, 0.2445], ["N", 0.6667, 0.6667, 0.2445], ["N", 0.8333, 1.0, 0.2445], ["N", 0.6667, 0.1667, 0.2445], ["N", 0.8333, 0.5, 0.2445], ["N", 0.0, 0.8333, 0.2445], ["N", 1.0, 0.3333, 0.2445], ["H", 0.3333, 1.0, 0.2671], ["H", 0.1667, 0.1667, 0.2671], ["H", 0.3333, 0.5, 0.2671], ["H", 0.5, 0.8333, 0.2671], ["H", 0.6667, 0.6667, 0.2671], ["H", 0.6667, 0.1667, 0.2671], ["H", 0.8333, 0.5, 0.2671], ["H", 0.0, 0.8333, 0.2671], ["H", 1.0, 0.3333, 0.2671], ["O", 0.9019, 0.8112, 0.7748], ["Ta", 0.5396, 0.8482, 0.8133], ["O", 0.822, 0.1404, 0.6579], ["O", 0.6536, 0.297, 0.9624], ["O", 0.0052, 0.8409, 0.914], ["O", 0.072, 0.7286, 0.8317], ["O", 0.4239, 0.7109, 0.7867], ["O", 0.5551, 0.5205, 0.661], ["O", 0.3269, 0.6577, 0.9602], ["O", 0.6617, 0.475, 0.7549], ["O", 0.9516, 0.4741, 0.8094], ["Ta", 0.1743, 0.0321, 0.9222], ["O", 0.4418, 0.5398, 0.9175], ["Ta", 0.4339, 0.6378, 0.7471], ["O", 0.4368, 0.741, 0.895], ["O", 0.2143, 0.2138, 0.8409], ["Ta", 0.299, 0.6073, 0.921], ["O", 0.4118, 0.1532, 0.8234], ["O", 0.542, 0.4814, 0.9662], ["O", 0.314, 0.191, 0.6621], ["O", 0.3146, 0.1623, 0.9555], ["O", 0.2686, 0.299, 0.7226], ["Ta", 0.1187, 0.5931, 0.7376], ["O", 0.1241, 0.7314, 0.7108], ["O", 0.6512, 0.8059, 0.6637], ["O", 0.9182, 0.0637, 0.7528], ["O", 0.1603, 0.4633, 0.8256], ["Ta", 0.4652, 0.3689, 0.7418], ["O", 0.5173, 0.5659, 0.7162], ["O", 0.5638, 0.0362, 0.9056], ["Sc", 0.0118, 0.8389, 0.6916], ["O", 0.2796, 0.249, 0.9055], ["O", 0.6061, 0.8076, 0.741], ["O", 0.8065, 0.6072, 0.8104], ["O", 0.953, 0.1125, 0.8177], ["O", 0.5385, 0.0055, 0.7942], ["O", 0.0226, 0.0004, 0.6634], ["O", 0.7881, 0.0116, 0.875], ["O", 0.8764, 0.5652, 0.9044], ["O", 0.9722, 0.4433, 0.6615], ["Ta", 0.9734, 0.3013, 0.8171], ["O", 0.4307, 0.9878, 0.7135], ["O", 0.1777, 0.6861, 0.7765], ["O", 0.4782, 0.9951, 0.6625], ["O", 0.7539, 0.2166, 0.7059], ["Sc", 0.718, 0.147, 0.8754], ["O", 0.1707, 0.2354, 0.7786], ["O", 0.8347, 0.6903, 0.6651], ["O", 0.8034, 0.1456, 0.9594], ["O", 0.3942, 0.2285, 0.7704], ["Ta", 0.2168, 0.328, 0.8751], ["Ta", 0.3165, 0.832, 0.6884], ["O", 0.907, 0.8641, 0.845], ["Ta", 0.0875, 0.2792, 0.7465], ["Ta", 0.7984, 0.4834, 0.781], ["O", 0.0215, 0.2631, 0.8624], ["Ta", 0.1693, 0.1618, 0.6876], ["O", 0.9367, 0.5514, 0.7518], ["O", 0.1191, 0.2963, 0.6624], ["O", 0.1373, 0.9713, 0.8026], ["O", 0.707, 0.8334, 0.9626], ["Ta", 0.5819, 0.158, 0.8194], ["O", 0.7141, 0.764, 0.9045], ["O", 0.0269, 0.4105, 0.7195], ["Ta", 0.4018, 0.369, 0.9404], ["O", 0.4428, 0.4958, 0.7686], ["O", 0.0126, 0.1858, 0.7082], ["O", 0.1401, 0.0139, 0.7121], ["O", 0.5155, 0.2725, 0.7135], ["O", 0.8193, 0.7943, 0.7163], ["O", 0.1804, 0.852, 0.6634], ["O", 0.378, 0.4844, 0.8628], ["O", 0.1722, 0.4338, 0.9041], ["O", 0.5485, 0.3537, 0.9156], ["Ta", 0.5576, 0.6453, 0.8787], ["O", 0.1884, 0.6974, 0.9094], ["O", 0.6273, 0.2766, 0.6597], ["O", 0.7013, 0.8789, 0.7938], ["O", 0.7864, 0.2117, 0.8315], ["O", 0.0599, 0.0655, 0.8916], ["Ta", 0.6547, 0.1518, 0.9419], ["O", 0.3311, 0.7647, 0.8367], ["Ta", 0.6654, 0.6735, 0.6849], ["Ta", 0.8351, 0.8276, 0.9377], ["O", 0.6394, 0.284, 0.8588], ["O", 0.6786, 0.2946, 0.7904], ["O", 0.5032, 0.0041, 0.9618], ["O", 0.763, 0.2886, 0.9081], ["O", 0.3357, 0.7098, 0.6629], ["Ta", 0.6961, 0.4154, 0.8904], ["O", 0.9689, 0.2966, 0.7754], ["O", 0.85, 0.6858, 0.9579], ["O", 0.548, 0.0013, 0.849], ["O", 0.2194, 0.49, 0.7526], ["O", 0.3241, 0.7012, 0.7218], ["Ta", 0.9488, 0.0504, 0.8575], ["O", 0.0111, 0.5531, 0.9592], ["O", 0.999, 0.9982, 0.9552], ["O", 0.5842, 0.7565, 0.8461], ["O", 0.6488, 0.5433, 0.8704], ["Sc", 0.3982, 0.8976, 0.8816], ["Ta", 0.258, 0.1598, 0.8033], ["Ta", 0.9362, 0.2849, 0.683], ["O", 0.2491, 0.3661, 0.9603], ["Ta", 0.1662, 0.6356, 0.8159], ["O", 0.1532, 0.8528, 0.956], ["Ta", 0.7984, 0.8806, 0.7549], ["Ta", 0.0293, 0.6816, 0.9305], ["O", 0.283, 0.9895, 0.9001], ["Ta", 0.5737, 0.1607, 0.6925], ["Ta", 0.9623, 0.7965, 0.814]]}, "definitions": "The barrier for holes is the channel's valence edge less the insulator's, and that for electrons is the insulator's conduction edge less the channel's. By our own rule, the glass's valence edge passes over one filled level for every 20 anions, which in oxides usually puts it 0.2 to 0.7 eV under the highest, and with nitrogen can put it further. Its conduction edge passes over up to as many empty levels that are spread over fewer than ten atoms.", "run_times": ["r²SCAN and HSE06 on the channel's crystal (4 atoms): 11 s on 16 vCPUs (Intel Xeon).", "melt, quench and vibrations of the glass with PET-MAD, 6 runs (102 atoms): 1,667 to 2,326 s each on 4 vCPUs (AMD EPYC).", "r²SCAN relaxation of the glass in the DFT code, 6 runs (102 atoms): 134 to 610 s each on 16 vCPUs (AMD EPYC, Intel Xeon).", "levels of the glass in the DFT code, once with HSE06 and twice with dielectric-dependent PBE0, 6 runs (102 atoms): 219 to 523 s each on 16 vCPUs (AMD EPYC, Intel Xeon).", "melt and quench of the insulator on the channel with PET-MAD, 10 runs (279 atoms): 696 to 2,383 s each on 16 vCPUs (AMD EPYC, Intel Xeon).", "r²SCAN relaxation of the stack in the DFT code, 10 runs (369 atoms): 390 to 768 s each on 16 vCPUs (AMD EPYC, Intel Xeon)."]}